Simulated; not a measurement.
{"material": "amorphous La₀.₇Ca₀.₃O₁.₃₅ on GaN", "family": "amorphous insulators on GaN and silicon carbide", "design": {"channel": "GaN", "host": "La", "guest": "Ca", "share": 0.3, "nitrogen": 0}, "what": "one periodic stack of partly crystallised La₀.₇Ca₀.₃O₁.₃₅ and GaN(0001), with two interfaces", "formula": "Ca13Ga120La30H18N120O67", "method": "Quenched from the melt with the learned potential PET-MAD, and partly relaxed in r²SCAN with the channel's inner planes held. The barriers use this stack's line-up, HSE06 edges for the channel, and dielectric-dependent PBE0 edges for the vibrating glass. The channel is two mirrored halves, whose backs are capped with hydrogen and face each other across a gap.", "check_against_measurements": {"summary": "Barriers for holes were compared with 18 photoemission values from three groups, mostly of simple oxides on GaN. A change of insulator within one group's values was 0.63 eV off, against 1.03 eV for predicting no change, but among the metal oxides alone it was hardly better than predicting no change. Barriers for electrons failed the same check (1.6 eV off, no better than no change), and oxynitrides, the interface's own dipole and the other properties are unchecked.", "properties": {"barrier for holes": {"bar": "missed, with an error in a change of 0.63 eV, where 0.5 was allowed and predicting no change gives 1.03", "least_change_taken_as_resolved": "0.65 eV"}}, "failed": {"barrier for electrons": "an error in a change of 1.63 eV, against a bar of 0.50 and 1.60 for predicting no change"}}, "known_limit": "Against 12 measured cases on GaN and SiC, ten of this method's conduction edges were within about 0.8 eV, as often high as low. MgO's was about 3 eV too low, and that of an oxide of Al and Ti 1.5 eV too high. So a change in the barrier for electrons between insulators was no better than predicting none.", "caveats": ["By our own rule, a cell is partly crystallised if its cations' strongest Bragg peak is over half a perfect crystal's. Glassy ones have 0.15 to 0.4 of it, and some lie between.", "The hybrid's gaps of these glasses can miss those of real films by about 2 eV either way. Silica's is 9.9 eV against a measured 8.9 (Afanas'ev and Stesmans, 2000), and MgO's barriers on GaN are 2.3 eV for holes and 0.1 for electrons, against a measured 1.2 and 2.8 (Supardan and colleagues, 2019)."], "against_photoemission": "This very pair wasn't compared. In the check's La₂O₃ on GaN, the barrier for holes is 0.97 eV below one group's measured value. This design may miss by another amount.", "quench_ps": 14.1, "partly_crystallised": true, "strongest_bragg_peak_of_the_cations": 0.654, "barriers_ev": {"electrons": 1.332, "holes": 0.452}, "r2scan_gap_at_one_k_point_ev": 2.031, "largest_force_left_ev_angstrom": 0.059, "structure_from_learned_potential": {"lattice_angstrom": [[9.567, 5.524, 0.0], [-9.567, 5.524, 0.0], [0.0, 0.0, 49.346]], "sites_fractional": [["Ga", 0.9994, 0.4999, 0.5701], ["Ga", 0.1708, 0.8316, 0.5688], ["Ga", 0.0002, 0.0073, 0.5703], ["Ga", 0.1738, 0.3355, 0.569], ["Ga", 0.3374, 0.6675, 0.5694], ["Ga", 0.3258, 0.1593, 0.5706], ["Ga", 0.499, 0.4986, 0.561], ["Ga", 0.6644, 0.8333, 0.5699], ["Ga", 0.5061, 0.0037, 0.5705], ["Ga", 0.667, 0.3386, 0.5692], ["Ga", 0.8379, 0.6721, 0.5701], ["Ga", 0.8363, 0.1718, 0.5588], ["N", 0.1673, 0.6628, 0.556], ["N", 0.3381, 0.0003, 0.5562], ["N", 0.166, 0.1666, 0.5555], ["N", 0.3351, 0.5027, 0.5541], ["N", 0.5022, 0.8365, 0.5559], ["N", 0.4949, 0.3284, 0.5559], ["N", 0.6684, 0.6682, 0.5562], ["N", 0.8315, 1.0, 0.5554], ["N", 0.6681, 0.1725, 0.5553], ["N", 0.8345, 0.5039, 0.5561], ["N", 0.0035, 0.84, 0.5569], ["N", 0.0063, 0.3371, 0.5552], ["Ga", 0.1669, 0.6664, 0.5164], ["Ga", 0.3337, 0.9997, 0.5166], ["Ga", 0.1668, 0.1662, 0.5163], ["Ga", 0.332, 0.5008, 0.5148], ["Ga", 0.4999, 0.8338, 0.5165], ["Ga", 0.4986, 0.3303, 0.5155], ["Ga", 0.6691, 0.6687, 0.5155], ["Ga", 0.8336, 0.9974, 0.5151], ["Ga", 0.6635, 0.1667, 0.515], ["Ga", 0.834, 0.5009, 0.5165], ["Ga", 0.0012, 0.8345, 0.5168], ["Ga", 0.0039, 0.3371, 0.515], ["N", 0.0, 0.5, 0.503], ["N", 0.1667, 0.8333, 0.503], ["N", 0.0, 0.0, 0.503], ["N", 0.1667, 0.3333, 0.503], ["N", 0.3333, 0.6667, 0.503], ["N", 0.3333, 0.1667, 0.503], ["N", 0.5, 0.5, 0.503], ["N", 0.6667, 0.8333, 0.503], ["N", 0.5, 0.0, 0.503], ["N", 0.6667, 0.3333, 0.503], ["N", 0.8333, 0.6667, 0.503], ["N", 0.8333, 0.1667, 0.503], ["Ga", 0.0, 0.5, 0.4633], ["Ga", 0.1667, 0.8333, 0.4633], ["Ga", 0.0, 0.0, 0.4633], ["Ga", 0.1667, 0.3333, 0.4633], ["Ga", 0.3333, 0.6667, 0.4633], ["Ga", 0.3333, 0.1667, 0.4633], ["Ga", 0.5, 0.5, 0.4633], ["Ga", 0.6667, 0.8333, 0.4633], ["Ga", 0.5, 0.0, 0.4633], ["Ga", 0.6667, 0.3333, 0.4633], ["Ga", 0.8333, 0.6667, 0.4633], ["Ga", 0.8333, 0.1667, 0.4633], ["N", 0.1667, 0.6667, 0.4503], ["N", 0.3333, 1.0, 0.4503], ["N", 0.1667, 0.1667, 0.4503], ["N", 0.3333, 0.5, 0.4503], ["N", 0.5, 0.8333, 0.4503], ["N", 0.5, 0.3333, 0.4503], ["N", 0.6667, 0.6667, 0.4503], ["N", 0.8333, 1.0, 0.4503], ["N", 0.6667, 0.1667, 0.4503], ["N", 0.8333, 0.5, 0.4503], ["N", 0.0, 0.8333, 0.4503], ["N", 1.0, 0.3333, 0.4503], ["Ga", 0.1667, 0.6667, 0.4107], ["Ga", 0.3333, 1.0, 0.4107], ["Ga", 0.1667, 0.1667, 0.4107], ["Ga", 0.3333, 0.5, 0.4107], ["Ga", 0.5, 0.8333, 0.4107], ["Ga", 0.5, 0.3333, 0.4107], ["Ga", 0.6667, 0.6667, 0.4107], ["Ga", 0.8333, 1.0, 0.4107], ["Ga", 0.6667, 0.1667, 0.4107], ["Ga", 0.8333, 0.5, 0.4107], ["Ga", 0.0, 0.8333, 0.4107], ["Ga", 1.0, 0.3333, 0.4107], ["N", 0.0, 0.5, 0.3977], ["N", 0.1667, 0.8333, 0.3977], ["N", 0.0, 0.0, 0.3977], ["N", 0.1667, 0.3333, 0.3977], ["N", 0.3333, 0.6667, 0.3977], ["N", 0.3333, 0.1667, 0.3977], ["N", 0.5, 0.5, 0.3977], ["N", 0.6667, 0.8333, 0.3977], ["N", 0.5, 0.0, 0.3977], ["N", 0.6667, 0.3333, 0.3977], ["N", 0.8333, 0.6667, 0.3977], ["N", 0.8333, 0.1667, 0.3977], ["Ga", 0.0, 0.5, 0.3581], ["Ga", 0.1667, 0.8333, 0.3581], ["Ga", 0.0, 0.0, 0.3581], ["Ga", 0.1667, 0.3333, 0.3581], ["Ga", 0.3333, 0.6667, 0.3581], ["Ga", 0.3333, 0.1667, 0.3581], ["Ga", 0.5, 0.5, 0.3581], ["Ga", 0.6667, 0.8333, 0.3581], ["Ga", 0.5, 0.0, 0.3581], ["Ga", 0.6667, 0.3333, 0.3581], ["Ga", 0.8333, 0.6667, 0.3581], ["Ga", 0.8333, 0.1667, 0.3581], ["N", 0.1667, 0.6667, 0.3451], ["N", 0.3333, 1.0, 0.3451], ["N", 0.1667, 0.1667, 0.3451], ["N", 0.3333, 0.5, 0.3451], ["N", 0.5, 0.8333, 0.3451], ["N", 0.5, 0.3333, 0.3451], ["N", 0.6667, 0.6667, 0.3451], ["N", 0.8333, 1.0, 0.3451], ["N", 0.6667, 0.1667, 0.3451], ["N", 0.8333, 0.5, 0.3451], ["N", 0.0, 0.8333, 0.3451], ["N", 1.0, 0.3333, 0.3451], ["H", 0.3333, 1.0, 0.3244], ["H", 0.1667, 0.1667, 0.3244], ["H", 0.3333, 0.5, 0.3244], ["H", 0.5, 0.8333, 0.3244], ["H", 0.6667, 0.6667, 0.3244], ["H", 0.6667, 0.1667, 0.3244], ["H", 0.8333, 0.5, 0.3244], ["H", 0.0, 0.8333, 0.3244], ["H", 1.0, 0.3333, 0.3244], ["Ga", 0.9974, 0.4936, 0.9976], ["Ga", 0.166, 0.8339, 0.9962], ["Ga", 0.994, 0.9936, 0.9989], ["Ga", 0.1719, 0.3317, 0.9986], ["Ga", 0.3272, 0.6598, 0.0006], ["Ga", 0.3344, 0.1668, 0.01], ["Ga", 0.5054, 0.4969, 0.9987], ["Ga", 0.6663, 0.8272, 0.9985], ["Ga", 0.5005, 0.9978, 0.0087], ["Ga", 0.6531, 0.3146, 0.0013], ["Ga", 0.8332, 0.661, 0.9972], ["Ga", 0.8321, 0.1607, 0.9996], ["N", 0.1611, 0.6656, 0.0119], ["N", 0.3316, 0.9964, 0.0138], ["N", 0.1636, 0.161, 0.0133], ["N", 0.337, 0.4972, 0.0128], ["N", 0.4977, 0.828, 0.0127], ["N", 0.4998, 0.3324, 0.0154], ["N", 0.6691, 0.664, 0.0124], ["N", 0.8302, 0.9942, 0.013], ["N", 0.6686, 0.1607, 0.0155], ["N", 0.826, 0.4885, 0.0112], ["N", 0.0001, 0.8293, 0.0116], ["N", 0.0024, 0.3296, 0.0117], ["Ga", 0.165, 0.6663, 0.0517], ["Ga", 0.3308, 0.9967, 0.0546], ["Ga", 0.1627, 0.1661, 0.0535], ["Ga", 0.334, 0.499, 0.0522], ["Ga", 0.5004, 0.8298, 0.0533], ["Ga", 0.5028, 0.3366, 0.0545], ["Ga", 0.6679, 0.6665, 0.0519], ["Ga", 0.8327, 0.9991, 0.0523], ["Ga", 0.6695, 0.1683, 0.0545], ["Ga", 0.8336, 0.4998, 0.0515], ["Ga", 0.9996, 0.8323, 0.0514], ["Ga", 0.0006, 0.3337, 0.0517], ["N", 0.0, 0.5, 0.0656], ["N", 0.1667, 0.8333, 0.0656], ["N", 0.0, 0.0, 0.0656], ["N", 0.1667, 0.3333, 0.0656], ["N", 0.3333, 0.6667, 0.0656], ["N", 0.3333, 0.1667, 0.0656], ["N", 0.5, 0.5, 0.0656], ["N", 0.6667, 0.8333, 0.0656], ["N", 0.5, 0.0, 0.0656], ["N", 0.6667, 0.3333, 0.0656], ["N", 0.8333, 0.6667, 0.0656], ["N", 0.8333, 0.1667, 0.0656], ["Ga", 0.0, 0.5, 0.1053], ["Ga", 0.1667, 0.8333, 0.1053], ["Ga", 0.0, 0.0, 0.1053], ["Ga", 0.1667, 0.3333, 0.1053], ["Ga", 0.3333, 0.6667, 0.1053], ["Ga", 0.3333, 0.1667, 0.1053], ["Ga", 0.5, 0.5, 0.1053], ["Ga", 0.6667, 0.8333, 0.1053], ["Ga", 0.5, 0.0, 0.1053], ["Ga", 0.6667, 0.3333, 0.1053], ["Ga", 0.8333, 0.6667, 0.1053], ["Ga", 0.8333, 0.1667, 0.1053], ["N", 0.1667, 0.6667, 0.1182], ["N", 0.3333, 1.0, 0.1182], ["N", 0.1667, 0.1667, 0.1182], ["N", 0.3333, 0.5, 0.1182], ["N", 0.5, 0.8333, 0.1182], ["N", 0.5, 0.3333, 0.1182], ["N", 0.6667, 0.6667, 0.1182], ["N", 0.8333, 1.0, 0.1182], ["N", 0.6667, 0.1667, 0.1182], ["N", 0.8333, 0.5, 0.1182], ["N", 0.0, 0.8333, 0.1182], ["N", 1.0, 0.3333, 0.1182], ["Ga", 0.1667, 0.6667, 0.1579], ["Ga", 0.3333, 1.0, 0.1579], ["Ga", 0.1667, 0.1667, 0.1579], ["Ga", 0.3333, 0.5, 0.1579], ["Ga", 0.5, 0.8333, 0.1579], ["Ga", 0.5, 0.3333, 0.1579], ["Ga", 0.6667, 0.6667, 0.1579], ["Ga", 0.8333, 1.0, 0.1579], ["Ga", 0.6667, 0.1667, 0.1579], ["Ga", 0.8333, 0.5, 0.1579], ["Ga", 0.0, 0.8333, 0.1579], ["Ga", 1.0, 0.3333, 0.1579], ["N", 0.0, 0.5, 0.1709], ["N", 0.1667, 0.8333, 0.1709], ["N", 0.0, 0.0, 0.1709], ["N", 0.1667, 0.3333, 0.1709], ["N", 0.3333, 0.6667, 0.1709], ["N", 0.3333, 0.1667, 0.1709], ["N", 0.5, 0.5, 0.1709], ["N", 0.6667, 0.8333, 0.1709], ["N", 0.5, 0.0, 0.1709], ["N", 0.6667, 0.3333, 0.1709], ["N", 0.8333, 0.6667, 0.1709], ["N", 0.8333, 0.1667, 0.1709], ["Ga", 0.0, 0.5, 0.2105], ["Ga", 0.1667, 0.8333, 0.2105], ["Ga", 0.0, 0.0, 0.2105], ["Ga", 0.1667, 0.3333, 0.2105], ["Ga", 0.3333, 0.6667, 0.2105], ["Ga", 0.3333, 0.1667, 0.2105], ["Ga", 0.5, 0.5, 0.2105], ["Ga", 0.6667, 0.8333, 0.2105], ["Ga", 0.5, 0.0, 0.2105], ["Ga", 0.6667, 0.3333, 0.2105], ["Ga", 0.8333, 0.6667, 0.2105], ["Ga", 0.8333, 0.1667, 0.2105], ["N", 0.1667, 0.6667, 0.2235], ["N", 0.3333, 1.0, 0.2235], ["N", 0.1667, 0.1667, 0.2235], ["N", 0.3333, 0.5, 0.2235], ["N", 0.5, 0.8333, 0.2235], ["N", 0.5, 0.3333, 0.2235], ["N", 0.6667, 0.6667, 0.2235], ["N", 0.8333, 1.0, 0.2235], ["N", 0.6667, 0.1667, 0.2235], ["N", 0.8333, 0.5, 0.2235], ["N", 0.0, 0.8333, 0.2235], ["N", 1.0, 0.3333, 0.2235], ["H", 0.3333, 1.0, 0.2442], ["H", 0.1667, 0.1667, 0.2442], ["H", 0.3333, 0.5, 0.2442], ["H", 0.5, 0.8333, 0.2442], ["H", 0.6667, 0.6667, 0.2442], ["H", 0.6667, 0.1667, 0.2442], ["H", 0.8333, 0.5, 0.2442], ["H", 0.0, 0.8333, 0.2442], ["H", 1.0, 0.3333, 0.2442], ["O", 0.5231, 0.1556, 0.7134], ["La", 0.127, 0.8242, 0.7647], ["La", 0.76, 0.423, 0.9432], ["La", 0.3844, 0.521, 0.9366], ["Ca", 0.1766, 0.2013, 0.6339], ["Ca", 0.8451, 0.8312, 0.9369], ["O", 0.8421, 0.6521, 0.9602], ["Ca", 0.5351, 0.1543, 0.7599], ["O", 0.3124, 0.647, 0.964], ["O", 0.0528, 0.0031, 0.6724], ["O", 0.8017, 0.2994, 0.9092], ["La", 0.7943, 0.069, 0.6263], ["La", 0.6153, 0.9706, 0.9374], ["O", 0.2063, 0.8774, 0.9598], ["O", 0.1744, 0.855, 0.8216], ["O", 0.5404, 0.0236, 0.6074], ["O", 0.6695, 0.7826, 0.7753], ["O", 0.8535, 0.9854, 0.7175], ["O", 0.9775, 0.4673, 0.6066], ["O", 0.9885, 0.2252, 0.8677], ["La", 0.7952, 0.0389, 0.76], ["O", 0.8023, 0.9989, 0.9164], ["O", 0.4604, 0.5085, 0.8884], ["O", 0.5589, 0.9706, 0.7727], ["O", 0.6779, 0.572, 0.8216], ["O", 0.1727, 0.8134, 0.6057], ["O", 0.2079, 0.3566, 0.6045], ["O", 0.1969, 0.3169, 0.9622], ["O", 0.956, 0.4073, 0.8202], ["O", 0.7249, 0.5351, 0.7188], ["Ca", 0.5449, 0.4329, 0.6862], ["O", 0.9942, 0.2377, 0.6529], ["O", 0.5554, 0.156, 0.8261], ["Ca", 0.2151, 0.1056, 0.9484], ["O", 0.8129, 0.0346, 0.8104], ["O", 0.984, 0.0292, 0.6075], ["Ca", 0.7163, 0.3882, 0.8147], ["O", 0.0167, 0.4372, 0.7118], ["O", 0.8769, 0.7904, 0.8888], ["O", 0.7355, 0.411, 0.8626], ["La", 0.5811, 0.9559, 0.8203], ["O", 0.9015, 0.7205, 0.7764], ["O", 0.2279, 0.2335, 0.718], ["La", 0.487, 0.1796, 0.6359], ["O", 0.8021, 0.1476, 0.9634], ["La", 0.8744, 0.7801, 0.6973], ["La", 0.1615, 0.6344, 0.8218], ["O", 0.4176, 0.7619, 0.9158], ["O", 0.5961, 0.2461, 0.9666], ["La", 0.5414, 0.7059, 0.6412], ["O", 0.3599, 0.6625, 0.6058], ["La", 0.8241, 0.8082, 0.8099], ["O", 0.2762, 0.282, 0.8163], ["O", 0.9869, 0.4842, 0.96], ["O", 0.6786, 0.346, 0.6662], ["O", 0.7853, 0.2482, 0.751], ["Ca", 0.667, 0.57, 0.7617], ["O", 0.3054, 0.6552, 0.6603], ["O", 0.2497, 0.4925, 0.8465], ["La", 0.04, 0.8711, 0.6303], ["O", 0.1336, 0.6806, 0.8737], ["La", 0.993, 0.236, 0.933], ["La", 0.4224, 0.7318, 0.7613], ["O", 0.1595, 0.1705, 0.9113], ["La", 0.7668, 0.3527, 0.7103], ["Ca", 0.1594, 0.4862, 0.629], ["La", 0.4149, 0.6978, 0.8729], ["Ca", 0.352, 0.8361, 0.6285], ["La", 0.8228, 0.9723, 0.8715], ["O", 0.6501, 0.3442, 0.6057], ["O", 0.6531, 0.8204, 0.9614], ["La", 0.0331, 0.2327, 0.8193], ["O", 0.17, 0.6361, 0.7729], ["O", 0.3276, 0.1178, 0.8663], ["Ca", 0.5162, 0.9605, 0.6926], ["O", 0.0461, 0.2317, 0.7709], ["O", 0.3664, 0.7885, 0.7197], ["La", 0.2731, 0.0666, 0.6977], ["O", 0.5209, 0.4741, 0.9626], ["O", 0.8478, 0.6871, 0.6072], ["O", 0.2915, 0.0612, 0.7702], ["O", 0.401, 0.7259, 0.813], ["La", 0.1754, 0.6735, 0.9332], ["O", 0.0057, 0.9898, 0.8416], ["O", 0.3496, 0.9624, 0.6651], ["La", 0.1101, 0.887, 0.8662], ["La", 0.4484, 0.53, 0.8157], ["La", 0.9642, 0.4221, 0.8746], ["Ca", 0.0155, 0.4116, 0.7585], ["La", 0.2462, 0.2916, 0.8736], ["O", 0.5522, 0.3502, 0.7775], ["La", 0.5683, 0.1837, 0.8728], ["O", 0.3005, 0.1311, 0.6073], ["O", 0.4115, 0.5162, 0.7691], ["O", 0.1512, 0.4623, 0.9116], ["La", 0.0219, 0.1881, 0.6969], ["La", 0.8281, 0.5062, 0.634], ["O", 0.6439, 0.9356, 0.6584], ["Ca", 0.3266, 0.101, 0.8176], ["O", 0.5869, 0.9847, 0.8701], ["O", 0.6698, 0.6416, 0.6673], ["O", 0.0014, 0.01, 0.9622], ["O", 0.3633, 0.2555, 0.6637], ["Ca", 0.689, 0.5953, 0.8686], ["O", 0.6814, 0.8471, 0.6068], ["O", 0.0954, 0.8309, 0.7177], ["La", 0.2908, 0.2732, 0.7636], ["O", 0.6334, 0.7651, 0.8494], ["O", 0.983, 0.6913, 0.6651], ["La", 0.1661, 0.6724, 0.6938]]}, "structure_after_r2scan": {"lattice_angstrom": [[9.567, 5.524, 0.0], [-9.567, 5.524, 0.0], [0.0, 0.0, 49.346]], "sites_fractional": [["Ga", 0.9974, 0.5015, 0.5704], ["Ga", 0.1715, 0.8334, 0.569], ["Ga", 0.9997, 0.0089, 0.5706], ["Ga", 0.1733, 0.3375, 0.569], ["Ga", 0.3367, 0.6691, 0.5697], ["Ga", 0.3248, 0.1606, 0.5706], ["Ga", 0.4989, 0.4999, 0.5619], ["Ga", 0.6634, 0.8348, 0.5703], ["Ga", 0.5061, 0.0068, 0.5706], ["Ga", 0.6665, 0.3418, 0.5695], ["Ga", 0.839, 0.6752, 0.5703], ["Ga", 0.8358, 0.173, 0.5595], ["N", 0.1665, 0.6639, 0.556], ["N", 0.3382, 0.0023, 0.5561], ["N", 0.1655, 0.1685, 0.5554], ["N", 0.3357, 0.5048, 0.5542], ["N", 0.5018, 0.8387, 0.556], ["N", 0.4939, 0.3296, 0.5556], ["N", 0.6682, 0.6698, 0.5564], ["N", 0.8307, 0.0011, 0.5554], ["N", 0.6688, 0.1756, 0.5554], ["N", 0.8338, 0.5061, 0.5559], ["N", 0.0048, 0.8425, 0.5567], ["N", 0.0053, 0.3387, 0.5553], ["Ga", 0.1668, 0.6665, 0.5167], ["Ga", 0.3338, 0.0001, 0.5168], ["Ga", 0.1667, 0.1665, 0.5165], ["Ga", 0.3323, 0.5011, 0.5152], ["Ga", 0.4998, 0.8341, 0.5168], ["Ga", 0.4983, 0.3306, 0.5158], ["Ga", 0.6689, 0.6687, 0.5159], ["Ga", 0.8334, 0.9976, 0.5155], ["Ga", 0.6637, 0.1672, 0.5154], ["Ga", 0.8339, 0.5013, 0.5167], ["Ga", 0.0016, 0.8351, 0.517], ["Ga", 0.0038, 0.3373, 0.5154], ["N", 0.0, 0.5, 0.503], ["N", 0.1667, 0.8333, 0.503], ["N", 0.0, 0.0, 0.503], ["N", 0.1667, 0.3333, 0.503], ["N", 0.3333, 0.6667, 0.503], ["N", 0.3333, 0.1667, 0.503], ["N", 0.5, 0.5, 0.503], ["N", 0.6667, 0.8333, 0.503], ["N", 0.5, 0.0, 0.503], ["N", 0.6667, 0.3333, 0.503], ["N", 0.8333, 0.6667, 0.503], ["N", 0.8333, 0.1667, 0.503], ["Ga", 0.0, 0.5, 0.4633], ["Ga", 0.1667, 0.8333, 0.4633], ["Ga", 0.0, 0.0, 0.4633], ["Ga", 0.1667, 0.3333, 0.4633], ["Ga", 0.3333, 0.6667, 0.4633], ["Ga", 0.3333, 0.1667, 0.4633], ["Ga", 0.5, 0.5, 0.4633], ["Ga", 0.6667, 0.8333, 0.4633], ["Ga", 0.5, 0.0, 0.4633], ["Ga", 0.6667, 0.3333, 0.4633], ["Ga", 0.8333, 0.6667, 0.4633], ["Ga", 0.8333, 0.1667, 0.4633], ["N", 0.1667, 0.6667, 0.4503], ["N", 0.3333, 1.0, 0.4503], ["N", 0.1667, 0.1667, 0.4503], ["N", 0.3333, 0.5, 0.4503], ["N", 0.5, 0.8333, 0.4503], ["N", 0.5, 0.3333, 0.4503], ["N", 0.6667, 0.6667, 0.4503], ["N", 0.8333, 1.0, 0.4503], ["N", 0.6667, 0.1667, 0.4503], ["N", 0.8333, 0.5, 0.4503], ["N", 0.0, 0.8333, 0.4503], ["N", 1.0, 0.3333, 0.4503], ["Ga", 0.1667, 0.6667, 0.4107], ["Ga", 0.3333, 1.0, 0.4107], ["Ga", 0.1667, 0.1667, 0.4107], ["Ga", 0.3333, 0.5, 0.4107], ["Ga", 0.5, 0.8333, 0.4107], ["Ga", 0.5, 0.3333, 0.4107], ["Ga", 0.6667, 0.6667, 0.4107], ["Ga", 0.8333, 1.0, 0.4107], ["Ga", 0.6667, 0.1667, 0.4107], ["Ga", 0.8333, 0.5, 0.4107], ["Ga", 0.0, 0.8333, 0.4107], ["Ga", 1.0, 0.3333, 0.4107], ["N", 0.0, 0.5, 0.3977], ["N", 0.1667, 0.8333, 0.3977], ["N", 0.0, 0.0, 0.3977], ["N", 0.1667, 0.3333, 0.3977], ["N", 0.3333, 0.6667, 0.3977], ["N", 0.3333, 0.1667, 0.3977], ["N", 0.5, 0.5, 0.3977], ["N", 0.6667, 0.8333, 0.3977], ["N", 0.5, 0.0, 0.3977], ["N", 0.6667, 0.3333, 0.3977], ["N", 0.8333, 0.6667, 0.3977], ["N", 0.8333, 0.1667, 0.3977], ["Ga", 0.0, 0.5, 0.3581], ["Ga", 0.1667, 0.8333, 0.3581], ["Ga", 0.0, 0.0, 0.3581], ["Ga", 0.1667, 0.3333, 0.3581], ["Ga", 0.3333, 0.6667, 0.3581], ["Ga", 0.3333, 0.1667, 0.3581], ["Ga", 0.5, 0.5, 0.3581], ["Ga", 0.6667, 0.8333, 0.3581], ["Ga", 0.5, 0.0, 0.3581], ["Ga", 0.6667, 0.3333, 0.3581], ["Ga", 0.8333, 0.6667, 0.3581], ["Ga", 0.8333, 0.1667, 0.3581], ["N", 0.1667, 0.6667, 0.3451], ["N", 0.3333, 1.0, 0.3451], ["N", 0.1667, 0.1667, 0.3451], ["N", 0.3333, 0.5, 0.3451], ["N", 0.5, 0.8333, 0.3451], ["N", 0.5, 0.3333, 0.3451], ["N", 0.6667, 0.6667, 0.3451], ["N", 0.8333, 1.0, 0.3451], ["N", 0.6667, 0.1667, 0.3451], ["N", 0.8333, 0.5, 0.3451], ["N", 0.0, 0.8333, 0.3451], ["N", 1.0, 0.3333, 0.3451], ["H", 0.3333, 1.0, 0.3244], ["H", 0.1667, 0.1667, 0.3244], ["H", 0.3333, 0.5, 0.3244], ["H", 0.5, 0.8333, 0.3244], ["H", 0.6667, 0.6667, 0.3244], ["H", 0.6667, 0.1667, 0.3244], ["H", 0.8333, 0.5, 0.3244], ["H", 0.0, 0.8333, 0.3244], ["H", 1.0, 0.3333, 0.3244], ["Ga", 0.9975, 0.4956, 0.9971], ["Ga", 0.1661, 0.8359, 0.9963], ["Ga", 0.9935, 0.9946, 0.999], ["Ga", 0.173, 0.3338, 0.9979], ["Ga", 0.3263, 0.6614, 0.0006], ["Ga", 0.335, 0.1675, 0.0089], ["Ga", 0.5064, 0.4977, 0.9983], ["Ga", 0.6648, 0.8286, 0.9979], ["Ga", 0.5007, 0.9995, 0.0078], ["Ga", 0.6528, 0.314, 0.0007], ["Ga", 0.8338, 0.6644, 0.9969], ["Ga", 0.8335, 0.163, 0.9998], ["N", 0.1602, 0.6667, 0.0121], ["N", 0.332, 0.9975, 0.014], ["N", 0.1646, 0.1628, 0.013], ["N", 0.338, 0.4988, 0.0125], ["N", 0.4971, 0.8295, 0.0128], ["N", 0.5002, 0.333, 0.015], ["N", 0.6691, 0.6659, 0.0122], ["N", 0.8293, 0.9949, 0.0131], ["N", 0.6686, 0.1617, 0.0156], ["N", 0.8254, 0.49, 0.0108], ["N", 0.0002, 0.8307, 0.0119], ["N", 0.0042, 0.3323, 0.0117], ["Ga", 0.1645, 0.6664, 0.0516], ["Ga", 0.3309, 0.9971, 0.0543], ["Ga", 0.1631, 0.1664, 0.053], ["Ga", 0.3341, 0.4992, 0.0519], ["Ga", 0.5003, 0.8304, 0.053], ["Ga", 0.5026, 0.3366, 0.054], ["Ga", 0.6679, 0.6669, 0.0515], ["Ga", 0.8323, 0.999, 0.0521], ["Ga", 0.6693, 0.1682, 0.0542], ["Ga", 0.8333, 0.4999, 0.0511], ["Ga", 0.9995, 0.8323, 0.0513], ["Ga", 0.0011, 0.3343, 0.0515], ["N", 0.0, 0.5, 0.0656], ["N", 0.1667, 0.8333, 0.0656], ["N", 0.0, 0.0, 0.0656], ["N", 0.1667, 0.3333, 0.0656], ["N", 0.3333, 0.6667, 0.0656], ["N", 0.3333, 0.1667, 0.0656], ["N", 0.5, 0.5, 0.0656], ["N", 0.6667, 0.8333, 0.0656], ["N", 0.5, 0.0, 0.0656], ["N", 0.6667, 0.3333, 0.0656], ["N", 0.8333, 0.6667, 0.0656], ["N", 0.8333, 0.1667, 0.0656], ["Ga", 0.0, 0.5, 0.1053], ["Ga", 0.1667, 0.8333, 0.1053], ["Ga", 0.0, 0.0, 0.1053], ["Ga", 0.1667, 0.3333, 0.1053], ["Ga", 0.3333, 0.6667, 0.1053], ["Ga", 0.3333, 0.1667, 0.1053], ["Ga", 0.5, 0.5, 0.1053], ["Ga", 0.6667, 0.8333, 0.1053], ["Ga", 0.5, 0.0, 0.1053], ["Ga", 0.6667, 0.3333, 0.1053], ["Ga", 0.8333, 0.6667, 0.1053], ["Ga", 0.8333, 0.1667, 0.1053], ["N", 0.1667, 0.6667, 0.1182], ["N", 0.3333, 1.0, 0.1182], ["N", 0.1667, 0.1667, 0.1182], ["N", 0.3333, 0.5, 0.1182], ["N", 0.5, 0.8333, 0.1182], ["N", 0.5, 0.3333, 0.1182], ["N", 0.6667, 0.6667, 0.1182], ["N", 0.8333, 1.0, 0.1182], ["N", 0.6667, 0.1667, 0.1182], ["N", 0.8333, 0.5, 0.1182], ["N", 0.0, 0.8333, 0.1182], ["N", 1.0, 0.3333, 0.1182], ["Ga", 0.1667, 0.6667, 0.1579], ["Ga", 0.3333, 1.0, 0.1579], ["Ga", 0.1667, 0.1667, 0.1579], ["Ga", 0.3333, 0.5, 0.1579], ["Ga", 0.5, 0.8333, 0.1579], ["Ga", 0.5, 0.3333, 0.1579], ["Ga", 0.6667, 0.6667, 0.1579], ["Ga", 0.8333, 1.0, 0.1579], ["Ga", 0.6667, 0.1667, 0.1579], ["Ga", 0.8333, 0.5, 0.1579], ["Ga", 0.0, 0.8333, 0.1579], ["Ga", 1.0, 0.3333, 0.1579], ["N", 0.0, 0.5, 0.1709], ["N", 0.1667, 0.8333, 0.1709], ["N", 0.0, 0.0, 0.1709], ["N", 0.1667, 0.3333, 0.1709], ["N", 0.3333, 0.6667, 0.1709], ["N", 0.3333, 0.1667, 0.1709], ["N", 0.5, 0.5, 0.1709], ["N", 0.6667, 0.8333, 0.1709], ["N", 0.5, 0.0, 0.1709], ["N", 0.6667, 0.3333, 0.1709], ["N", 0.8333, 0.6667, 0.1709], ["N", 0.8333, 0.1667, 0.1709], ["Ga", 0.0, 0.5, 0.2105], ["Ga", 0.1667, 0.8333, 0.2105], ["Ga", 0.0, 0.0, 0.2105], ["Ga", 0.1667, 0.3333, 0.2105], ["Ga", 0.3333, 0.6667, 0.2105], ["Ga", 0.3333, 0.1667, 0.2105], ["Ga", 0.5, 0.5, 0.2105], ["Ga", 0.6667, 0.8333, 0.2105], ["Ga", 0.5, 0.0, 0.2105], ["Ga", 0.6667, 0.3333, 0.2105], ["Ga", 0.8333, 0.6667, 0.2105], ["Ga", 0.8333, 0.1667, 0.2105], ["N", 0.1667, 0.6667, 0.2235], ["N", 0.3333, 1.0, 0.2235], ["N", 0.1667, 0.1667, 0.2235], ["N", 0.3333, 0.5, 0.2235], ["N", 0.5, 0.8333, 0.2235], ["N", 0.5, 0.3333, 0.2235], ["N", 0.6667, 0.6667, 0.2235], ["N", 0.8333, 1.0, 0.2235], ["N", 0.6667, 0.1667, 0.2235], ["N", 0.8333, 0.5, 0.2235], ["N", 0.0, 0.8333, 0.2235], ["N", 1.0, 0.3333, 0.2235], ["H", 0.3333, 1.0, 0.2442], ["H", 0.1667, 0.1667, 0.2442], ["H", 0.3333, 0.5, 0.2442], ["H", 0.5, 0.8333, 0.2442], ["H", 0.6667, 0.6667, 0.2442], ["H", 0.6667, 0.1667, 0.2442], ["H", 0.8333, 0.5, 0.2442], ["H", 0.0, 0.8333, 0.2442], ["H", 1.0, 0.3333, 0.2442], ["O", 0.5178, 0.1708, 0.7137], ["La", 0.1232, 0.8436, 0.7635], ["La", 0.7555, 0.4325, 0.9433], ["La", 0.3928, 0.5406, 0.9371], ["Ca", 0.1723, 0.2066, 0.6343], ["Ca", 0.8397, 0.8425, 0.9364], ["O", 0.8422, 0.6628, 0.9598], ["Ca", 0.5301, 0.169, 0.7608], ["O", 0.3065, 0.6496, 0.9644], ["O", 0.0529, 0.0163, 0.6712], ["O", 0.8099, 0.3197, 0.9104], ["La", 0.7909, 0.0691, 0.6276], ["La", 0.613, 0.9859, 0.9377], ["O", 0.2062, 0.8832, 0.9603], ["O", 0.1622, 0.8683, 0.8249], ["O", 0.5436, 0.0343, 0.6071], ["O", 0.6658, 0.8011, 0.7772], ["O", 0.8508, 0.0032, 0.7169], ["O", 0.9705, 0.4708, 0.6067], ["O", 0.9816, 0.2468, 0.8685], ["La", 0.7941, 0.0544, 0.7605], ["O", 0.7984, 0.0125, 0.9168], ["O", 0.4569, 0.5265, 0.8886], ["O", 0.5568, 0.9872, 0.7727], ["O", 0.6778, 0.5904, 0.8218], ["O", 0.1814, 0.8201, 0.6056], ["O", 0.2045, 0.3615, 0.6045], ["O", 0.1976, 0.3209, 0.9615], ["O", 0.9506, 0.4287, 0.8207], ["O", 0.7217, 0.5558, 0.7187], ["Ca", 0.5382, 0.4389, 0.6869], ["O", 0.991, 0.2468, 0.6523], ["O", 0.548, 0.1709, 0.8266], ["Ca", 0.2061, 0.1159, 0.9474], ["O", 0.813, 0.0528, 0.8111], ["O", 0.9829, 0.0325, 0.6073], ["Ca", 0.7111, 0.4036, 0.815], ["O", 0.0113, 0.4461, 0.7117], ["O", 0.8695, 0.8076, 0.8884], ["O", 0.7305, 0.4276, 0.8635], ["La", 0.5786, 0.9712, 0.8205], ["O", 0.9006, 0.7463, 0.7757], ["O", 0.2309, 0.2523, 0.7173], ["La", 0.4852, 0.1887, 0.6361], ["O", 0.8043, 0.1566, 0.964], ["La", 0.8706, 0.7926, 0.6968], ["La", 0.1559, 0.6551, 0.8208], ["O", 0.4174, 0.7786, 0.9172], ["O", 0.5936, 0.2439, 0.9662], ["La", 0.5344, 0.7056, 0.6417], ["O", 0.3574, 0.6655, 0.606], ["La", 0.8259, 0.8276, 0.811], ["O", 0.2743, 0.3032, 0.8158], ["O", 0.9846, 0.4888, 0.9598], ["O", 0.6747, 0.3527, 0.6665], ["O", 0.7816, 0.2624, 0.7512], ["Ca", 0.6657, 0.5913, 0.7621], ["O", 0.2979, 0.6573, 0.6604], ["O", 0.2384, 0.5116, 0.8469], ["La", 0.0506, 0.8812, 0.6307], ["O", 0.1323, 0.7018, 0.8803], ["La", 0.9899, 0.2526, 0.9321], ["La", 0.4187, 0.7496, 0.7616], ["O", 0.1352, 0.1603, 0.9098], ["La", 0.7612, 0.3685, 0.7117], ["Ca", 0.1519, 0.489, 0.6293], ["La", 0.4065, 0.7136, 0.8739], ["Ca", 0.3596, 0.845, 0.6295], ["La", 0.8204, 0.993, 0.8717], ["O", 0.6442, 0.3578, 0.6054], ["O", 0.6443, 0.8214, 0.9611], ["La", 0.0321, 0.2526, 0.8196], ["O", 0.1638, 0.6546, 0.7724], ["O", 0.3264, 0.1405, 0.8676], ["Ca", 0.5149, 0.9762, 0.6934], ["O", 0.0434, 0.2486, 0.7708], ["O", 0.3626, 0.8058, 0.7196], ["La", 0.2692, 0.0786, 0.6976], ["O", 0.5233, 0.4757, 0.9621], ["O", 0.855, 0.6983, 0.6069], ["O", 0.2862, 0.0785, 0.7713], ["O", 0.3939, 0.7444, 0.8126], ["La", 0.1736, 0.684, 0.9327], ["O", 0.013, 0.0203, 0.8431], ["O", 0.3461, 0.9724, 0.6647], ["La", 0.1075, 0.9112, 0.8696], ["La", 0.4475, 0.5514, 0.8163], ["La", 0.9614, 0.4444, 0.8739], ["Ca", 0.0111, 0.4271, 0.7587], ["La", 0.237, 0.3109, 0.8753], ["O", 0.5554, 0.3699, 0.7768], ["La", 0.5628, 0.1984, 0.8729], ["O", 0.2958, 0.1328, 0.6071], ["O", 0.41, 0.5353, 0.7697], ["O", 0.1675, 0.4736, 0.9112], ["La", 0.022, 0.2081, 0.6974], ["La", 0.8226, 0.5167, 0.6348], ["O", 0.628, 0.9354, 0.6581], ["Ca", 0.3144, 0.1154, 0.8192], ["O", 0.583, 0.001, 0.8711], ["O", 0.6681, 0.6434, 0.6657], ["O", 0.997, 0.0105, 0.9626], ["O", 0.3629, 0.2668, 0.6626], ["Ca", 0.6837, 0.6118, 0.8689], ["O", 0.6763, 0.8476, 0.607], ["O", 0.0898, 0.8453, 0.717], ["La", 0.2894, 0.2924, 0.7637], ["O", 0.6265, 0.7815, 0.8492], ["O", 0.9825, 0.7007, 0.6648], ["La", 0.1636, 0.6817, 0.6938]]}, "definitions": "The barrier for holes is the channel's valence edge less the insulator's, and that for electrons is the insulator's conduction edge less the channel's. By our own rule, the glass's valence edge passes over one filled level for every 20 anions, which in oxides usually puts it 0.2 to 0.7 eV under the highest, and with nitrogen can put it further. Its conduction edge passes over up to as many empty levels that are spread over fewer than ten atoms.", "run_times": ["r²SCAN and HSE06 on the channel's crystal (4 atoms): 11 s on 16 vCPUs (Intel Xeon).", "melt, quench and vibrations of the glass with PET-MAD, 6 runs (94 atoms): 1,163 to 2,725 s each on 4 vCPUs (AMD EPYC, Intel Xeon).", "r²SCAN relaxation of the glass in the DFT code, 6 runs (94 atoms): 136 to 873 s each on 16 vCPUs (AMD EPYC, Intel Xeon).", "levels of the glass in the DFT code, once with HSE06 and twice with dielectric-dependent PBE0, 6 runs (94 atoms): 455 to 808 s each on 16 vCPUs (AMD EPYC, Intel Xeon).", "melt and quench of the insulator on the channel with PET-MAD, 10 runs (278 atoms): 1,250 to 2,015 s each on 16 vCPUs (AMD EPYC).", "r²SCAN relaxation of the stack in the DFT code, 10 runs (368 atoms): 431 to 1,624 s each on 16 vCPUs (AMD EPYC, Intel Xeon)."]}